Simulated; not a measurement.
{"material": "Al0.67Sc0.33N with Be on 8.33% of the cation sites and O on 8.33% of the anion sites, stress-free", "wanted": "its permittivity, stiffness and piezoelectric constants", "series": ["Wurtzites with 4 Be on cation sites and 4 O on anion sites, in a cell of 48 formula units, stress-free: the host changes", "Al0.67Sc0.33N with 4 X on cation sites and 4 O on anion sites, in a cell of 48 formula units, stress-free: the element X changes", "Al0.67Sc0.33N with n Be on cation sites and n O on anion sites, in a cell of 48 formula units, stress-free: the number n changes"], "method": "Plane-wave PAW DFT in our DFT code, at 0 K, in a neutral periodic cell of 48 formula units, Al28Sc16Be4N44O4, with a smooth cutoff centred at 570 eV (510 in HSE06). Structures were searched with the learned potential PET-MAD, and relaxed on the forces of r²SCAN+rVV10. The cations are in one fixed quasi-random arrangement. Vacancies and guest anions are on the lowest sites that a search of the stress-free phase found. The cell's a and c are relaxed, and it keeps its hexagonal shape. Values in r²SCAN, PBEsol, LDA and HSE06 are each relaxed again in that functional, on its own lattice. Gaps are between the last filled and the first empty level on four k-points that include Γ, after a search for lower electronic states. Optical permittivities and Born charges are by perturbation theory, on k-points that our DFT code refines. The ions' harmonic response, the stiffness and the Berry phases are by finite differences on the k-point (¼, ¼, ¼), and in HSE06 on those four points.", "definitions": "Permittivities are relative and at fixed strain, stiffnesses are at fixed field, and piezoelectric constants are the proper ones. All are those of one domain, with no part from moving walls, hopping defects or a change of phase. Axis 3 is c, from a cation to the anion that it bonds along c, and the tensors are averaged about it. d33f = e33/C33 and e31f = e31 − e33·C13/C33 are a clamped film's, kt² = e33²/(e33² + ε₀·ε33·C33), and the sound speed is the longitudinal one at open circuit. The effective polar frequency is that at which one vibration with all the Born charges' strength would give the ions' part of the permittivity. The shifts are means along axis 3, for a field or a strain along it, and linearity is tested only there. Coordinations are Hoppe's effective ones.", "known_errors": ["Mean errors of r²SCAN+rVV10 against measurements at room temperature, with marks that were set beforehand: undoped wurtzites' stiffness, 5% on 15 values (mark 10%); undoped wurtzites' piezoelectric constants, 17% on 6 values (mark 20%); undoped wurtzites' static permittivity, 8% on 5 values (mark 15%); AlScN's stiffness, 5% on 14 values (mark 10%) and 8% on 6 changes with doping (mark 50%); AlScN's piezoelectric constants e, 10% on 11 values (mark 20%) and 22% on 2 changes with doping (mark 50%); AlScN's piezoelectric constants d, 13% on 7 values (mark 30%); d33 in wurtzite alloys other than AlScN, 57% on 4 values (mark 30%), which misses; their gain in d33, 37% on 6 changes with doping (mark 50%); AlN alloys' coupling, 36% on 7 values (mark 30%) and 65% on 2 changes with doping (mark 50%), which misses; AlN alloys' sound speed, 6% on 5 values (mark 7%) and 20% on 3 changes with doping (mark 50%); AlN alloys' static permittivity, 19% on 8 values (mark 20%); wurtzites' optical permittivity, 12% on 11 values (mark 10%) and 37% on 5 changes with doping (mark 50%), which misses.", "For AlN and its alloys alone, the sizes were off by these amounts: static permittivity −35 to +15% (9 values); constants e −13 to +24% (14 values); constants d −22 to +28% (9 values); coupling −4 to +94% (7 values); stiffness −16 to +14% (19 values); optical permittivity −6 to −3% (3 values).", "Most alloys' measured values are films' or resonators', and laboratories differ by up to about half, so that error may not all be the method's. Strained films, GaN's piezoelectric constants and hosts other than AlN, GaN and ZnO weren't checked against measurements.", "Against denser k-meshes, in three alloys, the semilocal permittivities, stiffnesses and e33 moved by 0.2% at most, and the shears' e by under 2%.", "In 8 polar cells VASP, along our DFT code's patterns of shifts, differed on average by 12.6% in the ions' part of ε33, 1.2% in e33 and 0.3% in C33.", "In 12 nitride alloys, the standard deviation between two or three quasi-random arrangements was 0 to 8% in e33, 1 to 12% in d33f and 0 to 5% in ε33."], "doubts": ["Some of these results are doubtful; see the notes after them."], "phases": {"wurtzite": {"static_permittivity_33": {"r²SCAN+rVV10": 14.39, "r²SCAN": 14.2, "PBEsol": 16.01, "LDA": 18.65, "HSE06": 14.05}, "static_permittivity_11": {"r²SCAN+rVV10": 9.44, "r²SCAN": 9.41, "PBEsol": 10.07, "LDA": 11.39, "HSE06": 9.15}, "optical_permittivity_33": {"r²SCAN+rVV10": 5.12, "r²SCAN": 5.09, "PBEsol": 5.62, "LDA": 5.59, "HSE06": 4.85}, "optical_permittivity_11": {"r²SCAN+rVV10": 4.83, "r²SCAN": 4.81, "PBEsol": 5.25, "LDA": 5.23, "HSE06": 4.6}, "e33_C_per_m2": {"r²SCAN+rVV10": 2.55, "r²SCAN": 2.42, "PBEsol": 2.76, "LDA": 3.91, "HSE06": 2.51}, "e31_C_per_m2": {"r²SCAN+rVV10": -0.6, "r²SCAN": -0.61, "PBEsol": -0.59, "LDA": 0.18, "HSE06": -0.64}, "e15_C_per_m2": {"r²SCAN+rVV10": -0.19, "r²SCAN": -0.19, "PBEsol": -0.16, "LDA": 0.25, "HSE06": -0.2}, "d33_pm_per_V": {"r²SCAN+rVV10": 22.0, "r²SCAN": 20.1, "PBEsol": 29.7, "LDA": 45.0, "HSE06": 21.9}, "d31_pm_per_V": {"r²SCAN+rVV10": -7.5, "r²SCAN": -7.0, "PBEsol": -9.8, "LDA": -9.7, "HSE06": -7.7}, "d15_pm_per_V": {"r²SCAN+rVV10": -2.0, "r²SCAN": -2.0, "PBEsol": -1.8, "LDA": 3.1, "HSE06": -2.0}, "d33f_pm_per_V": {"r²SCAN+rVV10": 13.19, "r²SCAN": 12.17, "PBEsol": 16.86, "LDA": 32.48, "HSE06": 12.83}, "e31f_C_per_m2": {"r²SCAN+rVV10": -2.09, "r²SCAN": -1.98, "PBEsol": -2.39, "LDA": -2.35, "HSE06": -2.13}, "thickness_coupling_kt2_percent": {"r²SCAN+rVV10": 20.9, "r²SCAN": 19.0, "PBEsol": 24.7, "LDA": 43.4, "HSE06": 20.5}, "C33_GPa": {"r²SCAN+rVV10": 193, "r²SCAN": 199, "PBEsol": 164, "LDA": 120, "HSE06": 195}, "C11_GPa": {"r²SCAN+rVV10": 277, "r²SCAN": 279, "PBEsol": 256, "LDA": 237, "HSE06": 283}, "C12_GPa": {"r²SCAN+rVV10": 133, "r²SCAN": 131, "PBEsol": 125, "LDA": 106, "HSE06": 134}, "C13_GPa": {"r²SCAN+rVV10": 113, "r²SCAN": 113, "PBEsol": 107, "LDA": 78, "HSE06": 116}, "C44_GPa": {"r²SCAN+rVV10": 95, "r²SCAN": 95, "PBEsol": 90, "LDA": 81, "HSE06": 98}, "sound_speed_along_c_km_per_s": {"r²SCAN+rVV10": 8.54, "r²SCAN": 8.6, "PBEsol": 8.06, "LDA": 7.87, "HSE06": 8.59}, "gap_eV": {"r²SCAN+rVV10": 3.35, "r²SCAN": 3.38, "PBEsol": 2.88, "LDA": 2.83, "HSE06": 4.23}, "lattice_constants_A": {"r²SCAN+rVV10": [3.255, 4.948], "r²SCAN": [3.258, 4.968], "PBEsol": [3.262, 4.922], "LDA": [3.237, 4.86], "HSE06": [3.258, 4.949]}, "what_explains_them_in_r²SCAN+rVV10": {"c_over_a": 1.52, "mean_u": 0.3986, "least_and_most_buckling_of_a_column_A": [0.0, 0.76], "volume_per_cation_site_A3": 22.7, "density_g_per_cm3": 3.339, "by_element": {"Al": {"coordination": 4.0, "bond_A": 1.898, "bader_charge_e": 2.5, "born_charge_11_33_e": [2.62, 2.74], "shift_against_N_pm_per_MV_per_cm": 0.3, "shift_against_N_pm_per_percent_of_strain": 1.13}, "Sc": {"coordination": 4.1, "bond_A": 2.074, "bader_charge_e": 1.9, "born_charge_11_33_e": [3.02, 3.34], "shift_against_N_pm_per_MV_per_cm": 0.53, "shift_against_N_pm_per_percent_of_strain": 2.13}, "Be": {"coordination": 2.9, "bond_A": 1.706, "bader_charge_e": 1.73, "born_charge_11_33_e": [1.85, 1.9], "shift_against_N_pm_per_MV_per_cm": 0.61, "shift_against_N_pm_per_percent_of_strain": 0.54}, "N": {"coordination": 3.6, "bond_A": 1.916, "bader_charge_e": -2.3, "born_charge_11_33_e": [-2.72, -2.91]}, "O": {"coordination": 3.1, "bond_A": 1.903, "bader_charge_e": -1.55, "born_charge_11_33_e": [-2.31, -2.46], "shift_against_N_pm_per_MV_per_cm": 0.04, "shift_against_N_pm_per_percent_of_strain": -0.53}}, "largest_shear_stress_that_the_held_shape_leaves_GPa": 1.2, "vacancies'_and_guest_anions'_sites": [{"what": "O", "bonded_sites": ["Be", "Sc", "Sc", "Sc"], "nearest_dopant_A": 2.0}, {"what": "O", "bonded_sites": ["Al", "Sc", "Sc", "Sc"], "nearest_dopant_A": 3.1}, {"what": "O", "bonded_sites": ["Al", "Be", "Be", "Sc"], "nearest_dopant_A": 1.9}, {"what": "O", "bonded_sites": ["Al", "Al", "Be", "Sc"], "nearest_dopant_A": 2.0}], "effective_polar_frequency_11_33_per_cm": [602, 452], "ions'_part_of_the_permittivity_33": {"linear": 9.27, "between fields of ±1 MV/cm": 9.25}, "with_the_ions_clamped": {"e33_C_per_m2": -0.47, "C33_GPa": 357}, "ions'_part_of_e33_C_per_m2": {"linear": 3.02, "between strains of ±0.5%": 3.02}}}}, "changes": {"from": "AlN with Sc on 33.3% of the cation sites, stress-free", "the wurtzite phase's static permittivity along c": {"r²SCAN+rVV10": 1.46, "r²SCAN": 1.31, "PBEsol": 2.1, "LDA": 4.89, "HSE06": 1.27, "methods_agree_on_the_sign": "yes"}, "the wurtzite phase's e33, in C/m²": {"r²SCAN+rVV10": 0.03, "r²SCAN": 0.01, "PBEsol": 0.07, "LDA": 1.06, "HSE06": -0.02, "methods_agree_on_the_sign": "no"}, "the wurtzite phase's d33 with its plane clamped, in pm/V": {"r²SCAN+rVV10": 1.13, "r²SCAN": 0.85, "PBEsol": 2.34, "LDA": 17.19, "HSE06": 0.66, "methods_agree_on_the_sign": "yes"}, "the wurtzite phase's thickness coupling kt², in %": {"r²SCAN+rVV10": -0.1, "r²SCAN": -0.3, "PBEsol": 0.7, "LDA": 17.0, "HSE06": -0.9, "methods_agree_on_the_sign": "no"}, "the wurtzite phase's C33, in GPa": {"r²SCAN+rVV10": -16, "r²SCAN": -14, "PBEsol": -21, "LDA": -67, "HSE06": -13, "methods_agree_on_the_sign": "yes"}}, "r²SCAN+rVV10_structure_of_the_wurtzite_phase": {"cell_A": [[9.765, 0.0, 0.0], [0.0, 11.275, 0.0], [0.0, 0.0, 9.896]], "fractional_positions": {"Al": "0.0008 0.0055 0.0033; 0.1702 0.2415 0.0069; 0.9987 0.1603 0.2541; 0.9930 0.0068 0.5065; 0.1517 0.2543 0.4991; 0.0000 0.1693 0.7516; 0.1580 0.9252 0.2590; 0.9867 0.4955 0.5099; 0.9927 0.6626 0.7355; 0.1595 0.9175 0.7520; 0.3352 0.1684 0.2642; 0.5100 0.4087 0.2614; 0.5122 0.2493 0.5033; 0.3411 0.4967 0.0160; 0.4994 0.7479 0.0007; 0.5111 0.9201 0.2607; 0.5113 0.7505 0.5088; 0.5036 0.9132 0.7485; 0.8411 0.2390 0.9981; 0.6720 0.1623 0.2584; 0.6745 0.9989 0.5072; 0.8332 0.2505 0.5065; 0.6783 0.1670 0.7491; 0.8383 0.9195 0.2588; 0.6745 0.5032 0.5056; 0.8275 0.7501 0.5063; 0.6670 0.6695 0.7575; 0.8392 0.9194 0.7489", "Sc": "0.1577 0.4128 0.2243; 0.0073 0.4859 0.9580; 0.1539 0.7516 0.0127; 0.1548 0.7526 0.4862; 0.3345 0.9987 0.0026; 0.5065 0.2584 0.0000; 0.3365 0.9992 0.4894; 0.3274 0.1713 0.7345; 0.5020 0.4219 0.7420; 0.3387 0.6740 0.2469; 0.3272 0.4917 0.4819; 0.3260 0.6628 0.7455; 0.6714 0.9990 0.9947; 0.8305 0.4162 0.2438; 0.8315 0.7492 0.9952; 0.6735 0.6674 0.2458", "Be": "0.1579 0.4116 0.7078; 0.9896 0.6991 0.2755; 0.8711 0.3848 0.7581; 0.6211 0.5194 0.0172", "N": "0.9974 0.0015 0.1957; 0.1669 0.2277 0.1996; 0.9921 0.1667 0.4449; 0.1370 0.4130 0.4391; 0.0000 0.0051 0.6967; 0.1467 0.2616 0.6897; 0.0063 0.1659 0.9451; 0.1842 0.4063 0.9929; 0.1475 0.7576 0.2267; 0.9769 0.6563 0.4468; 0.1486 0.9308 0.4463; 0.9970 0.4920 0.7109; 0.1475 0.7547 0.7026; 0.1547 0.9212 0.9455; 0.3378 0.9998 0.2255; 0.5044 0.2443 0.2137; 0.3325 0.1860 0.4599; 0.5217 0.4115 0.4556; 0.3320 0.9851 0.7025; 0.5184 0.2447 0.6953; 0.3299 0.1710 0.9444; 0.5019 0.4347 0.9489; 0.3490 0.4916 0.2177; 0.5080 0.7676 0.1894; 0.3464 0.6757 0.4594; 0.5216 0.9102 0.4510; 0.3094 0.4868 0.6912; 0.5121 0.7513 0.6989; 0.3328 0.6615 0.9722; 0.5017 0.9032 0.9378; 0.6727 0.0008 0.2072; 0.8362 0.2377 0.1896; 0.6728 0.1627 0.4509; 0.8279 0.4144 0.4554; 0.6715 0.9995 0.7017; 0.8385 0.2490 0.6955; 0.6806 0.1718 0.9385; 0.6546 0.4926 0.1814; 0.8514 0.7600 0.2013; 0.6687 0.6654 0.4551; 0.8361 0.9158 0.4537; 0.8304 0.7506 0.7039; 0.6544 0.6559 0.9503; 0.8499 0.9213 0.9382", "O": "0.9863 0.5075 0.1658; 0.9974 0.6631 0.9232; 0.8478 0.3841 0.9211; 0.6683 0.5209 0.6881"}}, "notes_on_the_results": {"doubts": ["The wurtzite phase's softest strain has a modulus of 71 GPa in r²SCAN+rVV10, 73 GPa in r²SCAN, 64 GPa in PBEsol, 39 GPa in LDA and 74 GPa in HSE06, so the constants d that involve it are uncertain.", "The methods disagree widely on the wurtzite phase's d33 with its plane clamped, in pm/V: from 12.17 to 32.48."]}, "run_times": ["one phase's search with PET-MAD, and its r²SCAN+rVV10 relaxations in our DFT code, 2 runs (96 atoms): 1,079 to 3,197 s each on 8 vCPUs (AMD EPYC, Intel Xeon).", "r²SCAN+rVV10 relaxations and responses to fields and strains, for 1 phase, in our DFT code (96 atoms): 598 s on 16 vCPUs (AMD EPYC 9R45).", "the phases relaxed again in r²SCAN, in our DFT code, with steps from PET-MAD (96 atoms): 40 s on 8 vCPUs (AMD EPYC).", "r²SCAN relaxations and responses to fields and strains, for 1 phase, in our DFT code (96 atoms): 954 s on 16 vCPUs (Intel Xeon).", "the phases relaxed again in PBEsol, in our DFT code, with steps from PET-MAD (96 atoms): 73 s on 8 vCPUs (Intel Xeon).", "PBEsol relaxations and responses to fields and strains, for 1 phase, in our DFT code (96 atoms): 894 s on 16 vCPUs (AMD EPYC).", "the phases relaxed again in LDA, in our DFT code, with steps from PET-MAD (96 atoms): 65 s on 8 vCPUs (Intel Xeon).", "LDA relaxations and responses to fields and strains, for 1 phase, in our DFT code (96 atoms): 464 s on 16 vCPUs (Intel Xeon).", "HSE06 relaxations and responses to fields and strains, for 1 phase, in our DFT code (96 atoms): 5,722 s on 16 vCPUs (Intel Xeon)."]}